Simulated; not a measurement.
{"formula": "Co2Si", "space_group": "Pnma", "property": "Bader charges", "method": {"name": "r²SCAN, with Bader's analysis of the density", "program": "our DFT code", "known_error": "In our tests on over 100 crystals, our DFT code's and VASP's mean charges of an element differed by 0.01 e in the median, and by about 0.3 e at most, in perchlorates, where our DFT code's match a calculation with all the electrons."}, "notes": ["Sites are numbered by element in the order of the structure's list, and are given only where an element's atoms differ by 0.05 e or more.", "A Bader charge is not an oxidation state: in a salt it's usually smaller, and in an alloy it also counts how the atoms share the space.", "Our own script averages the atoms' charges, and gives any maximum of the density on a bond between two like atoms of a non-metal or metalloid to those atoms.", "Electrons between the atoms, as in an electride, count as an atom's unless the density has a maximum there.", "The remaining notes are on the crystal's structure and ground state.", "r²SCAN puts the magnetic metals Cr, Fe and Co too low in energy beside many of their compounds, so one that has been made can seem unstable, most of all where that element is among its competing phases.", "r²SCAN can give a metal moments that are too large, or that the real one lacks, and can choose the wrong order."], "caution": "The crystal's structure or ground state is in some doubt; see the notes after the results.", "structure": {"cell": {"a": 4.853, "b": 3.705, "c": 6.966}, "sites": [["Co", "4c", 0.0353, 0.25, 0.2211], ["Co", "4c", 0.1727, 0.25, 0.5633], ["Si", "4c", 0.2009, 0.25, 0.8961]], "relaxed_in": "r²SCAN", "starting_structure": "a measured one from the Crystallography Open Database"}, "values": {"mean_charges_e": {"Co": -0.25, "Si": 0.5}, "charges_of_unlike_sites_e": {"Co1": -0.11, "Co2": -0.39}, "mean_basin_volumes_Å3": {"Co": 10.6, "Si": 10.1}}, "ground_state": {"method": "r²SCAN", "program": "our DFT code", "energy_above_hull_meV_per_atom": 4, "magnetic_order": "ferromagnetic"}, "notes_on_the_results": {"notes": ["The remaining notes are on the crystal's structure and ground state.", "Learned potentials relaxed some other structures of this formula and put them higher, and DFT didn't calculate them, so one may still be lower."]}, "run_times": {"this_property": ["Our DFT code, r²SCAN single point with Bader charges (12 atoms, 700 k-points, spin-polarised): 40 s on 16 vCPUs (AMD EPYC)."]}}